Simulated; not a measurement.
{"formula": "LaMg3In2", "space_group": "Immm", "property": "orbital make-up of the electronic states", "method": {"name": "r²SCAN, with Löwdin's projections of the states", "program": "our DFT code", "known_error": "In our tests on 61 crystals, our DFT code and VASP agreed within 0.05 eV on a centre and 1 point on a share nine times in ten, but another choice of orbitals often changes a share by 10 to 60% of itself, and typically moves a centre by 0.1 eV, or by 0.3 for an early metal's d and 0.7 for a metal's p."}, "notes": ["Our DFT code projects the states on free atoms' orbitals, made orthogonal by Löwdin's method, and our own script averages over energy, so counts and shares are approximate.", "A shell's centre is the mean energy of the middle 80% of its filled states, over all its element's atoms, and its marks are the means around their 10% and 90% points. Its count includes its share of the bonds, so a formally empty shell has one too.", "Energies are from the Fermi level, and states are counted down to −12 eV, or −17 for La 5d, In 5s and In 5p. A shell may have gaps between its marks, so its centre is a mean and needn't be a level. Weight in a distant band can pull a mark far out, and the centre too.", "Densities of states are of both spins, and are converged to about 5%, except beside narrow peaks and in dips. Those at the Fermi level are averaged over about 0.1 eV, so beside a steep edge they take in its tail.", "The rest of the states lies in shells that aren't named, such as most elements' outer s, or in no orbital, as between the atoms. Most metals' empty p shells aren't projected on, so their neighbours' counts and shares take in part of that weight.", "The d shell of La is wide enough to take in part of the neighbours' states, so its weight in the filled states and at the Fermi level can be too high.", "The f shell of La is empty in the free atom, so its count is mixed in from other states, and its weight in the filled states and at the Fermi level depends much on the projection.", "These states are calculated without spin–orbit coupling, which would split In 5p."], "structure": {"cell": {"a": 4.828, "b": 8.718, "c": 15.014}, "sites": [["La", "4i", 0, 0, 0.1314], ["Mg", "4g", 0, 0.3354, 0], ["Mg", "8l", 0, 0.1963, 0.33], ["In", "4h", 0, 0.3403, 0.5], ["In", "4j", 0.5, 0, 0.3044]], "relaxed_in": "r²SCAN", "starting_structure": "a calculated one from the Alexandria database"}, "values": {"filled_shells": {"La 5d": {"electrons_per_atom": 2.5, "centre_eV": -1.95, "lower_mark_eV": -5.3, "upper_mark_eV": -0.5}, "La 4f": {"electrons_per_atom": 0.1, "centre_eV": -1.26, "lower_mark_eV": -3.3, "upper_mark_eV": -0.3}, "In 5s": {"electrons_per_atom": 1.4, "centre_eV": -5.95, "lower_mark_eV": -7.3, "upper_mark_eV": -2.7}, "In 5p": {"electrons_per_atom": 3.2, "centre_eV": -2.08, "lower_mark_eV": -4.3, "upper_mark_eV": -0.7}}, "states_at_the_fermi_level_per_eV_per_atom": 0.22, "mean_states_per_eV_per_atom_in_ranges_from_the_fermi_level": {"−1.5 to 0 eV": 0.5, "−0.3 to 0 eV": 0.17, "0 to 0.3 eV": 0.42, "0 to 1.5 eV": 0.66}, "shares_at_the_fermi_level_percent": {"La 5d": 37, "In 5p": 35, "La 4f": 5, "In 5s": 3, "the rest": 20}, "states_at_the_fermi_level_per_eV_per_atom_of_its_element": {"La 5d": 0.49, "La 4f": 0.061, "In 5s": 0.02, "In 5p": 0.23}}, "ground_state": {"method": "r²SCAN", "program": "our DFT code", "energy_above_hull_meV_per_atom": 42, "magnetic_order": "none"}, "notes_on_the_results": {"notes": ["Within 1.5 eV of the Fermi level the density of states, per eV and atom and averaged over about 0.1 eV, is highest (1.58) at the upper end of that range. Within 1.5 eV of the Fermi level it is lowest (0.17) at −0.15 eV.", "The remaining notes are on the crystal's structure and ground state.", "Another structure of this formula, one from Alexandria in space group C2/m, lies 15 meV per atom below the crystal."]}, "run_times": {"this_property": ["Our DFT code, r²SCAN single point with density of states (12 atoms, 8×8×8 k-mesh, 14×14×14 k-mesh for the density of states): 2.5 min on 16 vCPUs (Intel Xeon)."]}}